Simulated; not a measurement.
{"formula": "BaPrMn2O5", "space_group": "P4/mmm", "property": "relaxed structure and formation energy", "method": {"name": "r²SCAN", "program": "our DFT code", "known_error": "On compounds of trivalent lanthanides with 4f in the core in our tests, it missed measured volumes by 1.5% and five formation enthalpies by 0.1 eV per atom on average. Its competing phases and elements may have used any of our builds. Put on one zero, their energies agreed within 0.13 meV per atom in nine of ten, but about one magnetic run in fifty ended in another state."}, "notes": ["A learned potential took the relaxation's first steps, and DFT finished it. No distortion of lower symmetry was looked for, except any that an order of spins or orbitals brings, so the crystal may be unstable against one.", "The hull is built from a list of measured and predicted phases of these elements, in the same method. Most of those were relaxed by a learned potential and then loosely by DFT, which in a few left the potential's cell as it was.", "The states at the Fermi level are averaged over about 0.1 eV.", "A label such as O1 counts that element's sites, in the structure's order.", "Our list of phases has no other structure of this formula, so none was compared.", "Pr is calculated as trivalent, with its 4f electrons held in the core, so their moment and levels are left out. Its PAW file is pslibrary's, regenerated with an added f projector that was set by agreement with VASP.", "Holding 4f in the core leaves false steps in formation energy from one lanthanide to the next. In our tests against measurement, and relative to La₂O₃, the sesquioxides in plain r²SCAN are bound too weakly by 0.4 eV for each Pr, 0.25 for Nd and 0.1 for Sm, and too strongly by up to 0.1 for Tb to Er and 0.2 for Tm. Gd's and Lu's, with 4f in the valence, are 0.15 and 0.2 too weak on that scale. The steps are smaller in alloys. The energy above the hull mostly cancels these steps. A frozen 4f shell overstates the lanthanides' contraction.", "Without a U, r²SCAN can turn an insulating oxide or halide with moments into a metal.", "r²SCAN can give a metal moments that are too large, or that the real one lacks, and can choose the wrong order."], "caution": "Some of these results are doubtful; see the notes after them.", "values": {"formation_energy_eV_per_atom": -2.766, "energy_above_hull_meV_per_atom": 0, "band_gap_eV": 0.0, "states_at_fermi_level_per_eV_per_atom": 0.08, "unenhanced_sommerfeld_coefficient_mJ_per_K2_per_mol_of_atoms": 0.2, "density_g_per_cm3": 6.41, "volume_Å3_per_atom": 13.48, "magnetic_order_without_4f_moments": "antiferromagnetic", "kind_of_order_is_decided_in_this_method": true, "net_moment_without_4f_moments_μB_per_formula_unit": 0.0, "dimensions_of_bonding": 3, "is_polar": false, "nearest_neighbours_Å": {"Mn–O": 1.99, "Pr–O": 2.51, "Ba–O": 2.81}, "neighbours": {"Ba": "12 O (4 at 2.81 and 8 at 3.04 Å) [BaO₁₂ cuboctahedron]", "Pr": "8 O at 2.51 Å [PrO₈ cube]", "Mn": "5 O (1 at 1.99 and 4 at 2.01 Å) [MnO₅ square pyramid]", "O1": "2 Mn at 1.99 Å (180° apart) and 4 Ba at 2.81 Å", "O2": "2 Mn at 2.01 Å (163° apart), 2 Pr at 2.51 Å and 2 Ba at 3.04 Å"}, "shortest_distances_of_other_pairs_Å": {"Pr–Mn": 3.36, "Ba–Mn": 3.45, "Mn–Mn": 3.67, "Ba–Pr": 3.83, "Ba–Ba": 3.98, "Pr–Pr": 3.98}, "lowest_mixture_of_other_formulas": [{"formula": "Ba2Pr2Mn4O11", "space_group": "Cmmm", "share_of_atoms": 0.792, "formation_energy_eV_per_atom": -2.795, "structure_is_by_analogy": true}, {"formula": "BaMnO2", "space_group": "P3_121", "share_of_atoms": 0.111, "formation_energy_eV_per_atom": -2.427, "structure_is_by_analogy": true}, {"formula": "Pr2O3", "space_group": "Ia-3", "share_of_atoms": 0.069, "formation_energy_eV_per_atom": -3.548, "structure_is_from": "the Materials Project"}, {"formula": "Mn", "share_of_atoms": 0.028}], "energy_above_that_mixture_meV_per_atom": -38}, "structure": {"cell": {"a": 3.98, "c": 7.656}, "sites": [["Ba", "1a", 0, 0, 0], ["Pr", "1b", 0, 0, 0.5], ["Mn", "2h", 0.5, 0.5, 0.2601], ["O", "1c", 0.5, 0.5, 0], ["O", "4i", 0, 0.5, 0.2998]], "relaxed_in": "r²SCAN", "before_relaxation": {"source": "a calculated one from the Materials Project", "space_group": "P4/mmm", "cell": {"a": 4.036, "c": 7.942}, "sites": [["Ba", "1a", 0, 0, 0], ["Pr", "1b", 0, 0, 0.5], ["Mn", "2h", 0.5, 0.5, 0.2594], ["O", "1c", 0.5, 0.5, 0], ["O", "4i", 0, 0.5, 0.3091]]}}, "notes_on_the_results": {"notes": ["Through its 12 O, Ba shares faces with 4 Ba, 2 Pr and 8 Mn, and corners with 4 Ba and 8 Pr. Through its 8 O, Pr shares faces with 2 Ba, edges with 4 Pr and 8 Mn, and corners with 8 Ba. Through its 5 O, Mn shares faces with 4 Ba, edges with 4 Pr, and corners with 5 Mn (Mn–O–Mn 163 to 180°).", "The formation energy is relative to bcc Ba, double hcp Pr, antiferromagnetic δ-Mn (lower in r²SCAN than its usual form) and O₂ molecules.", "The relaxed crystal is itself among the listed phases, one from the Materials Project, and the Materials Project or the COD lists a sample in its space group.", "The Mn ions lie on a symmetry axis and, by a rough count from the net moment, may have their d level partly filled, and no run started from a Jahn–Teller distortion that alternates from ion to ion. So r²SCAN could have missed a gap that needs such a distortion, or an order of the orbitals or charges."]}, "run_times": {"relaxation_and_ground_state": ["Our DFT code, r²SCAN single point, 13 runs (spin-polarised): from 8 s (9 atoms, 64 k-points) to 76 s (9 atoms, 810 k-points) on 4 vCPUs, summing to 5.9 min.", "Our DFT code, r²SCAN single point, 4 runs (18 atoms, spin-polarised, light settings): from 9 s to 12 s (both of those: 144 k-points) on 16 vCPUs (AMD EPYC), summing to 41 s.", "Our DFT code, r²SCAN relaxation, 2 runs (9 atoms, 294 k-points, spin-polarised, 6 steps): 11 to 13 s each on 16 vCPUs.", "Our DFT code, r²SCAN single point with band energies (9 atoms, 810 k-points, bands at 186 k-points, spin-polarised): 19 s on 16 vCPUs (AMD EPYC).", "Together these used 46 vCPU-minutes."]}}